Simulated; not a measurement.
{"formula": "FeS2", "space_group": "Pa-3", "property": "the band gap in LAK, TASK, mTASK or HLE17, semilocal stand-ins for a hybrid", "method": {"name": "a meta-GGA made for gaps, starting from the crystal as relaxed in r²SCAN", "program": "VASP 6.6.1", "settings": {"functional": "TASK"}, "run_in": "TASK", "in_general": "Each meta-GGA is self-consistent on the ground state's structure and magnetic order, without spin–orbit coupling. Against measured gaps, our mean signed errors for s–p semiconductors and for insulators over 4.5 eV were: TASK +0.1 and −0.5 eV, mTASK +0.4 and +0.5, LAK −0.2 and −2.4, HLE17 −0.3 and −1.7, and r²SCAN −0.6 and −2.5. All were low for oxides with empty d shells, and TASK averaged −0.7 in oxides and fluorides. VASP gives the levels, and our own scripts find the band edges. Any check in GPAW calls Libxc through a wrapper of our own for LAK and HLE17, and makes some of its PAW files afresh."}, "values": {"band_gap_in_TASK_in_eV": 0.92, "excess_of_the_least_direct_gap_over_the_band_gap_in_TASK_in_eV": 0.08}, "structure": {"cell": {"a": 5.403}, "sites": [["Fe", "4a", 0, 0, 0], ["S", "8c", 0.385, 0.385, 0.385]], "relaxed_in": "r²SCAN", "starting_structure": "a measured one from the Crystallography Open Database"}, "notes_on_the_results": {"notes": ["Band gap in TASK, by VASP, on the structure that r²SCAN gave: 0.92 eV, indirect, from a point near k = (0.45, 0, 0) to Γ. The least direct gap is 1.00 eV, at Γ. Here k is in the reciprocal axes of the conventional cell.", "Band gap in r²SCAN itself, by our DFT code in the ground state: 0.91 eV, indirect, from a point near k = (0.45, 0, 0) to Γ."]}, "run_times": {"this_calculation": ["VASP, TASK ground state and band-edge search (12 atoms, 108 k-points): 4.0 min on 16 vCPUs (AMD EPYC)."]}}